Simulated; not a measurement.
{"formula": "Pb2In3PaTe6", "space_group": "C2/m", "property": "relaxed structure and formation energy", "method": {"name": "r²SCAN+rVV10", "program": "dft", "known_error": "On compounds of Pa to Cm in our tests, with or without rVV10, it missed over 50 measured formation enthalpies by 0.07 to 0.08 eV per atom and 147 volumes by 2.2% on average. Its competing phases and elements may have used any of our builds. Put on one zero, their energies agreed within 0.13 meV per atom in nine of ten, but about one magnetic run in fifty ended in another state."}, "notes": ["A learned potential took the relaxation's first steps, and DFT finished it. No distortion of lower symmetry was looked for, except any that an order of spins or orbitals brings, so the crystal may be unstable against one.", "The values with spin–orbit coupling rest on a further run, with no atom moved. All the others leave it out. With Pa to Cm we haven't tested the coupling's effect on the formation energy against measurement, and it can differ much between functionals and between programs.", "The hull is built from a list of measured and predicted phases of these elements, in the same method. Most of those were relaxed by a learned potential and then loosely by DFT, which in a few left the potential's cell as it was.", "In our tests the cohesive energies of Th to Cm missed by up to 1 eV per atom.", "Without spin–orbit coupling, which lowers free atoms of Tl, Pb, Bi and Po, the cohesive energy is too high.", "A label such as In1 counts that element's sites, in the structure's order.", "Our list of phases has no other structure of this formula, so none was compared.", "Few compounds of Pa have been made, so a missing competing phase is likelier than usual.", "Protactinium has no stable isotope, so this crystal is radioactive.", "Without spin–orbit coupling, the gap in r²SCAN+rVV10 of a compound of Pb, Bi or Po can be far wider than the real one, as it is in PbTe and Bi₂Te₃.", "With spin–orbit coupling a gap in r²SCAN+rVV10 is usually too narrow, so it needn't be nearer the real one than the gap without."], "caution": "Some of these results are doubtful; see the notes after them.", "values": {"formation_energy_eV_per_atom": -0.538, "energy_above_hull_meV_per_atom": 33, "cohesive_energy_eV_per_atom": 3.54, "band_gap_eV": 0.51, "gap_is_direct": false, "least_direct_gap_eV": 0.53, "density_g_per_cm3": 7.08, "volume_Å3_per_atom": 34.3, "magnetic_order": "none", "formation_energy_with_spin_orbit_eV_per_atom": -0.513, "band_gap_with_spin_orbit_eV": 0.4, "least_direct_gap_with_spin_orbit_eV": 0.43, "dimensions_of_bonding": 3, "is_polar": false, "nearest_neighbours_Å": {"Pa–Te": 3.02, "Pb–Te": 3.24, "In–Te": 3.26}, "neighbours": {"Pb": "6 Te (4 at 3.24 and 2 at 3.28 Å) [PbTe₆ octahedron, angles 84 to 94°]", "In1": "6 Te (4 at 3.29 and 2 at 3.45 Å) [InTe₆ octahedron, angles 79 to 101°]", "In2": "6 Te (2 at 3.26, 2 at 3.28 and 2 at 3.46 Å) [InTe₆ octahedron, angles 80 to 96°]", "Pa": "6 Te (4 at 3.02 and 2 at 3.05 Å) [PaTe₆ octahedron]", "Te1": "1 Pa at 3.05 Å, 3 In (2 at 3.26 and 1 at 3.45 Å) and 2 Pb at 3.28 Å", "Te2": "1 Pa at 3.02 Å, 2 Pb at 3.24 Å and 3 In (1 at 3.28, 1 at 3.29 and 1 at 3.46 Å)"}, "lowest_mixture_of_other_formulas": [{"formula": "In4Te3", "space_group": "Pnnm", "share_of_atoms": 0.389, "formation_energy_eV_per_atom": -0.377, "structure_is_from": "the Materials Project"}, {"formula": "PbTe", "space_group": "Fm-3m", "share_of_atoms": 0.333, "formation_energy_eV_per_atom": -0.489, "structure_is_from": "the Materials Project"}, {"formula": "PaTe2", "space_group": "Immm", "share_of_atoms": 0.25, "formation_energy_eV_per_atom": -1.044, "structure_is_by_analogy": true}, {"formula": "In", "share_of_atoms": 0.028}], "energy_above_that_mixture_meV_per_atom": 33}, "structure": {"cell": {"a": 7.867, "b": 13.494, "c": 8.167, "beta": 108.29}, "sites": [["Pb", "4g", 0, 0.1661, 0], ["In", "2c", 0, 0, 0.5], ["In", "4h", 0, 0.3304, 0.5], ["Pa", "2b", 0, 0.5, 0], ["Te", "4i", 0.2703, 0, 0.2388], ["Te", "8j", 0.2314, 0.3444, 0.2297]], "relaxed_in": "r²SCAN+rVV10", "before_relaxation": {"source": "a calculated one from the Alexandria database", "space_group": "C2/m", "cell": {"a": 7.951, "b": 13.676, "c": 8.29, "beta": 108.33}, "sites": [["Pb", "4g", 0, 0.1664, 0], ["In", "2c", 0, 0, 0.5], ["In", "4h", 0, 0.3308, 0.5], ["Pa", "2b", 0, 0.5, 0], ["Te", "4i", 0.27, 0, 0.2335], ["Te", "8j", 0.2296, 0.3454, 0.2263]]}}, "notes_on_the_results": {"notes": ["With a gap as narrow as this crystal's, r²SCAN+rVV10 can put the wrong valley lowest, as it does in Ge.", "Through its 6 Te, Pb shares edges with 3 Pb, 6 In and 3 Pa, and corners with 6 In. Through its 6 Te, each In shares edges with 4 Pb, 6 In and 2 Pa, and corners with 4 Pb and 2 Pa. Through its 6 Te, Pa shares edges with 6 Pb and 6 In, and corners with 6 In.", "The formation energy is relative to fcc Pb, fcc In, tetragonal Pa and trigonal Te.", "No moments survive from a start with parallel spins.", "The band gap is indirect, from the zone-boundary point k = (0, 0, 0.5) to a point near k = (0.24, 1, −0.11). The least direct gap lies at the zone-boundary point k = (0, 0, 0.5). Here k is in the reciprocal axes of the conventional cell.", "Spin–orbit coupling changes the gap by at most a third, and on average narrows the direct gaps by under a third of the least one, so the bands are taken not to be inverted by it."]}, "run_times": {"relaxation_and_ground_state": ["The learned potential PET-MAD, first guess at the structure, which DFT may not use (12 atoms): 13 s on 4 vCPUs (AMD EPYC).", "r²SCAN+rVV10 single point, 2 runs (12 atoms): 12 s (30 k-points) and 16 s (3×3×3 k-mesh, spin-polarised) on 4 vCPUs.", "r²SCAN+rVV10 single point (12 atoms, 128 k-points): 26 s on 16 vCPUs (Intel Xeon).", "r²SCAN+rVV10 relaxation, 2 runs (12 atoms): 16 s (96 k-points, 2 steps) and 23 s (45 k-points, 7 steps) on 16 vCPUs (Intel Xeon).", "r²SCAN+rVV10 single point with band energies, 2 runs (12 atoms, 63 k-points): 14 s (bands at 57 k-points) and 31 s (bands at 120 k-points) on 16 vCPUs (Intel Xeon).", "r²SCAN+rVV10+SOC single point with band energies, 2 runs (12 atoms, 30 k-points): 29 s (bands at 11 k-points) and 61 s (with a search for the band edges over many further k-points) on 16 vCPUs (Intel Xeon).", "Together these used 56 vCPU-minutes."]}}